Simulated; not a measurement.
{"formula": "Sr4TiOsO8", "space_group": "Cmmm", "property": "a calculation that gave no result", "of": {"calculation": "magnetocrystalline anisotropy", "settings": {"functional": "r2SCAN", "self-consistent": false}}, "method": {"name": "magnetocrystalline anisotropy, for the crystal as relaxed in r²SCAN", "program": "dft"}, "notes": ["The remaining notes are on the crystal's structure and ground state.", "Without a U, r²SCAN can turn an insulating oxide or halide with moments into a metal.", "The magnetic orders were compared without spin–orbit coupling, which is strong on Os, and can change which is lowest.", "r²SCAN can give a metal moments that are too large, or that the real one lacks, and can choose the wrong order."], "caution": "The crystal's structure or ground state is in some doubt; see the notes after the results.", "structure": {"cell": {"a": 5.542, "b": 12.521, "c": 5.556}, "sites": [["Sr", "4i", 0, 0.3554, 0], ["Sr", "4j", 0, 0.1435, 0.5], ["Ti", "2a", 0, 0, 0], ["Os", "2c", 0.5, 0, 0.5], ["O", "4i", 0, 0.1597, 0], ["O", "4j", 0, 0.3401, 0.5], ["O", "8o", 0.247, 0, 0.247]], "relaxed_in": "r²SCAN", "starting_structure": "a calculated one, made by putting other elements into a structure from the Materials Project or the Crystallography Open Database and relaxing it with the learned potential PET-OMat"}, "ground_state": {"method": "r²SCAN", "program": "dft", "energy_above_hull_meV_per_atom": 18, "magnetic_order": "ferromagnetic"}, "notes_on_the_results": {"notes": ["The anisotropy is not settled, since the spins' response to spin–orbit coupling could not be solved.", "The remaining notes are on the crystal's structure and ground state.", "The ground state's Fermi level lies about 0.4 eV below a gap of about 0.8 eV, with 2 holes between them for every 14 atoms.", "Spin–orbit coupling takes the ground state's density of states at the Fermi level from 0.23 to 0.14 per eV per atom.", "By the formula's charges, its Os has four 5d electrons, and in an octahedron spin–orbit coupling usually leaves such an ion with no moment (J = 0). So the real crystal may well have no moments on Os, and no order of them. In our tests K₂OsBr₆ and Ba₂YIrO₆ kept their moments even with the coupling, though both are really non-magnetic (Warzanowski et al., doi:10.1103/PhysRevB.108.125120, 2023; and Hammerath et al., arXiv:1707.06027, 2017)."]}, "run_times": {"this_calculation": ["r²SCAN single point with force-theorem magnetic anisotropy, stopped by an error (14 atoms, 300 k-points, spin-polarised): 29 s on 16 vCPUs (AMD EPYC)."]}}